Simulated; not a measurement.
{"formula": "RbInHfF6", "space_group": "P-31c", "property": "relaxed structure and formation energy", "method": {"name": "r²SCAN", "program": "dft", "known_error": "On oxides and halides in our tests, it missed measured formation enthalpies by 0.07 eV per atom and volumes by 1% on average. Its competing phases and elements may have used any of our builds. Put on one zero, their energies agreed within 0.13 meV per atom in nine of ten, but about one magnetic run in fifty ended in another state."}, "notes": ["A learned potential took the relaxation's first steps, and DFT finished it. No distortion of lower symmetry was looked for, except any that an order of spins or orbitals brings, so the crystal may be unstable against one.", "The values with spin–orbit coupling rest on a further run, with no atom moved. All the others leave it out.", "The hull is built from a list of measured and predicted phases of these elements, in the same method. Most of those were relaxed by a learned potential and then loosely by DFT, which in a few left the potential's cell as it was.", "In our tests the cohesive energies of 22 transition metals missed by 0.4 eV per atom on average, and a compound carries its elements' errors in proportion.", "The formation energy is relative to bcc Rb, tetragonal In, hcp Hf and F₂ molecules.", "Our list of phases has no other structure of this formula, so none was compared.", "The gap of a halide in r²SCAN is typically 25 to 35% too narrow, by our tests."], "structure": {"cell": {"a": 6.835, "c": 8.112}, "sites": [["Rb", "2c", "1/3", "2/3", 0.25], ["In", "2b", 0, 0, 0], ["Hf", "2d", "2/3", "1/3", 0.25], ["F", "12i", 0.098, 0.4173, 0.6112]], "relaxed_in": "r²SCAN", "before_relaxation": {"source": "a calculated one from the Alexandria database", "space_group": "P-31c", "cell": {"a": 6.839, "c": 8.755}, "sites": [["Rb", "2c", "1/3", "2/3", 0.25], ["In", "2b", 0, 0, 0], ["Hf", "2d", "2/3", "1/3", 0.25], ["F", "12i", 0.0944, 0.4171, 0.6217]]}}, "values": {"formation_energy_eV_per_atom": -3.346, "energy_above_hull_meV_per_atom": 71, "cohesive_energy_eV_per_atom": 4.99, "band_gap_eV": 2.63, "gap_is_direct": true, "least_direct_gap_eV": 2.63, "density_g_per_cm3": 4.99, "volume_Å3_per_atom": 18.23, "magnetic_order": "none", "formation_energy_with_spin_orbit_eV_per_atom": -3.343, "band_gap_with_spin_orbit_eV": 2.62, "least_direct_gap_with_spin_orbit_eV": 2.62, "dimensions_of_bonding": 3, "is_polar": false, "nearest_neighbours_Å": {"Hf–F": 2.0, "In–F": 2.74, "Rb–F": 2.93}, "neighbours": {"Rb": "12 F (6 at 2.93 and 6 at 3.37 Å)", "In": "6 F at 2.74 Å", "Hf": "6 F at 2.00 Å [HfF₆ octahedron, angles 85 to 92°]", "F": "1 Hf at 2.00 Å, 1 In at 2.74 Å and 2 Rb at 2.93 and 3.37 Å"}, "shortest_distances_of_other_pairs_Å": {"Rb–Hf": 3.95}, "lowest_mixture_of_other_formulas": [{"formula": "RbHfF5", "space_group": "Cmce", "share_of_atoms": 0.778, "formation_energy_eV_per_atom": -3.859, "structure_is_from": "the Materials Project"}, {"formula": "InF2", "space_group": "C2/c", "share_of_atoms": 0.167, "formation_energy_eV_per_atom": -2.498, "structure_is_from": "Alexandria"}, {"formula": "In", "share_of_atoms": 0.056}], "energy_above_that_mixture_meV_per_atom": 71}, "notes_on_the_results": {"notes": ["Through its 6 F, In shares corners with 6 Hf. Through its 6 F, Hf shares corners with 6 In. That count leaves out Rb.", "No moments survive from a start with parallel spins.", "The band gap is direct, at Γ."]}, "run_times": {"relaxation_and_ground_state": ["The learned potential PET-MAD, first guess at the structure, which DFT may not use (18 atoms): 11 s on 4 vCPUs (AMD EPYC).", "r²SCAN single point, 2 runs (18 atoms): 11 s (3×3×3 k-mesh) and 21 s (48 k-points, spin-polarised) on 4 vCPUs (Intel Xeon).", "r²SCAN relaxation, 2 runs (18 atoms): 13 s (48 k-points, 8 steps) and 13 s (150 k-points, 2 steps) on 16 vCPUs (Intel Xeon).", "r²SCAN single point with band energies (18 atoms, 48 k-points, bands at 38 k-points): 8 s on 16 vCPUs (Intel Xeon).", "r²SCAN single point with band energies (18 atoms, 48 k-points, bands at 3 k-points): 13 s on 4 vCPUs (Intel Xeon).", "r²SCAN+SOC single point with band energies (18 atoms, 3×3×3 k-mesh, bands at 7 k-points): 19 s on 16 vCPUs (Intel Xeon).", "Together these used 18 vCPU-minutes."]}}